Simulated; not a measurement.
{"formula": "SrPd3Sn", "space_group": "Imma", "property": "Mössbauer parameters", "of": {"nucleus": "119Sn"}, "method": {"name": "r²SCAN", "program": "dft", "known_error": "In our tests its isomer shifts missed 27 measured ones by 0.12 mm/s on average, and its splittings were typically a quarter off, and too large for tin(II)."}, "notes": ["The parameters are for atoms at rest. Velocities are for the γ ray of 23.87 keV. The splitting has the sign of eQVzz, for the excited level's tabulated quadrupole moment Q of −132 mb (Stone, IAEA, INDC(NDS)-0833, 2021).", "The isomer shift is against CaSnO₃ or SnO₂, from the density at the nucleus by a straight line that is fitted to the measured shifts of 27 sites. How well it ranks similar crystals hasn't been tested.", "Spin–orbit coupling is left out, which can move the gradients at and beside Sn. In our tests it moved some heavy elements' by next to nothing, and Bi's in Bi₂Se₃ by over half."], "structure": {"cell": {"a": 5.605, "b": 9.154, "c": 8.874}, "sites": [["Sr", "4e", 0, 0.25, 0.4613], ["Pd", "4e", 0, 0.25, 0.8474], ["Pd", "8g", 0.25, 0.5125, 0.25], ["Sn", "4a", 0, 0, 0]], "relaxed_in": "r²SCAN", "starting_structure": "a guess, made by putting other elements into a known structure and scaling its cell"}, "values": {"sites": {"Sn": {"isomer_shift_mm_per_s": 1.72, "quadrupole_splitting_mm_per_s": 1.69, "Vzz_1e21_V_per_m2": -20.2, "asymmetry": 0.24, "Vzz_axis": "at 36° to its shortest bond (to Pd)"}}}, "ground_state": {"method": "r²SCAN", "program": "dft", "energy_above_hull_meV_per_atom": 72, "magnetic_order": "none"}, "notes_on_the_results": {"notes": ["By Löwdin's projections, Sn's valence shell holds 1.32 s and 2.83 p electrons, of which the p orbital along the axis of Vzz holds 1.05 electrons, and the two across it 0.89 each on average. These counts move charge from anions to cations, so they compare only between sites with like neighbours, and to about 0.03 electron. In our tests an imbalance of under 0.2 electron followed the gradient poorly. In a few test crystals an s electron was worth about +3.6 mm/s of shift, and a p electron −0.4."]}, "run_times": {"this_property": ["r²SCAN single point with electric field gradients, 2 runs (10 atoms): 16 s (864 k-points) and 28 s (2,048 k-points) on 16 vCPUs (AMD EPYC).", "r²SCAN single point (10 atoms, 384 k-points): 40 s on 4 vCPUs (AMD EPYC).", "Together these used 14 vCPU-minutes."]}}